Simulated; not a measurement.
{"formula": "ScOCl", "space_group": "Pmmn", "property": "electric field gradients and quadrupole couplings", "method": {"name": "r²SCAN+rVV10", "program": "dft", "known_error": "In our tests on 74 crystals, 83 quadrupole couplings of various elements lay typically 10% from the measured ones, and within 25% four times in five, though small ones can be far off."}, "notes": ["The gradients are for atoms at rest. Vzz is the tensor's principal value of largest size. A coupling is the size of eQVzz/h, for the isotope's tabulated quadrupole moment Q (Stone, IAEA, INDC(NDS)-0833, 2021).", "The remaining notes are on the crystal's structure and ground state.", "The gap in r²SCAN+rVV10 is typically 20 to 30% too narrow, by our tests."], "caution": "Some of these results are doubtful; see the notes after them.", "structure": {"origin_choice": 2, "cell": {"a": 3.46, "b": 3.941, "c": 8.097}, "sites": [["Sc", "2a", 0.25, 0.25, 0.1162], ["O", "2b", 0.25, 0.75, 0.0384], ["Cl", "2b", 0.25, 0.75, 0.6606]], "relaxed_in": "r²SCAN+rVV10", "starting_structure": "a calculated one from the Materials Cloud three-dimensional crystals database, as copied in the data set Massive Atomic Diversity"}, "values": {"sites": {"Sc": {"Vzz_1e21_V_per_m2": 2.2, "asymmetry": 0.73, "isotope": "45Sc", "quadrupole_coupling_size_MHz": 11.7, "highest_NQR_line_MHz": 2.37}, "O": {"Vzz_1e21_V_per_m2": -0.23, "asymmetry": 0.85, "isotope": "17O", "quadrupole_coupling_size_MHz": 0.139, "highest_NQR_line_MHz": 0.038}, "Cl": {"Vzz_1e21_V_per_m2": -3.0, "asymmetry": 0.6, "Vzz_axis": "along b", "isotope": "35Cl", "quadrupole_coupling_size_MHz": 5.93, "highest_NQR_line_MHz": 3.14}}}, "ground_state": {"method": "r²SCAN+rVV10", "program": "dft", "energy_above_hull_meV_per_atom": 18, "magnetic_order": "none"}, "notes_on_the_results": {"notes": ["By Löwdin's projections, Cl's p orbital along the axis of Vzz holds 1.88 electrons, and the two across it 1.80 each on average. These counts move charge from anions to cations, so they compare only between sites with like neighbours, and to about 0.03 electron. In our tests an imbalance of under 0.2 electron followed the gradient poorly.", "Where the asymmetry is near 1, Vzz's sign and axis say little.", "The remaining notes are on the crystal's structure and ground state.", "The crystal lies 18 meV per atom above another structure of this formula, one built by analogy with a form of YOCl, in space group R-3m."]}, "run_times": {"this_property": ["r²SCAN+rVV10 single point with electric field gradients (6 atoms, 336 k-points): 9 s on 4 vCPUs (AMD EPYC).", "r²SCAN+rVV10 single point (6 atoms, 336 k-points): 8 s on 4 vCPUs (AMD EPYC).", "Together these used 68 vCPU-seconds."]}}